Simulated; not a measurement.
{"material": "amorphous SiO₂/largely crystalline HfO₂ with an oxide layer of 75% Sn and 25% Al", "family": "dipole layers between amorphous silica and largely crystalline hafnia", "design": {"dopant": "Sn", "codopant": "Al", "share": 25}, "added_cations_1e14_per_cm2": {"Al": 1.81, "Sn": 5.44}, "method": "Learned potentials made this structure. NEP89 quenched the two films, and PET-MAD relaxed them, and then, with every mass set to 25 u, melted the middle of the stack at 5000 K, held it at 3200 K for 4.5 ps, cooled it to 1400 K in 9 ps and then to 100 K, and relaxed it. r²SCAN at 500 eV (PAW, Γ point, dipole correction) then relaxed it for up to 12 steps, towards 0.12 eV/Å. Atoms tagged 0 stayed where the potentials put them, and those tagged 2 moved as one body. The undoped stacks' and crystalline oxides' values were calculated beforehand in the DFT code, with the same PAW files. A threshold shift is the vacuum step of a blank, which is the same stack with a layer of HfO₂, less this stack's.", "check_against_measurements": "This method missed its check: for six elements, differences between mean shifts were 0.32 V off, where 0.25 was allowed and predicting no change gives 0.44. That supports a large change's direction, and not its size. The other quantities are unchecked. Measured with Al alone, in other stacks: +40 mV for each 10¹⁴/cm² (Suarez-Segovia et al., IEEE Electron Device Letters), and +0.12 V for 0.56 nm of its oxide (Zheng et al., IEEE Transactions on Electron Devices, 2022). No measured shift was compared for Sn.", "limits": "There is no silicon channel, gate metal or fixed charge, and the layer was put at the interface by hand. The potentials have no explicit long-range electrostatics. PET-MAD's energies favour large dipoles more than r²SCAN's do, so it probably exaggerates differences between layers. The slab's free faces can set its gap. The melt's height is fixed by an assumed volume for each oxide, which the added thickness mostly repeats.", "note": "This is one small glass. Its step scatters from glass to glass by 0.6 to 1.2 V, depending on the layer, so only the mean of many is a prediction. A state's shares are as the DFT code divides it among the atoms, and another division would give other shares.", "zero_of_the_shifts": "The blank only adds HfO₂ to HfO₂, which should shift nothing, yet its vacuum step lies 0.26 ± 0.05 V from that of the stack with no layer, for an unknown cause. So the zero of these shifts is unsure by about that much, and those from the blank were mostly more negative than the measured ones.", "threshold_shift_of_all_cells_V": {"mean": 0.015, "standard_error": 0.067, "cells": 117, "mean_from_the_stack_with_no_layer": 0.282}, "r2SCAN": {"vacuum_step_hafnia_less_silica_eV": -2.189, "slab_gap_eV": 2.758, "highest_filled_state_shares": {"O": 0.95, "Si": 0.05, "Hf": 0.0, "Sn": 0.0, "Al": 0.0}, "lowest_empty_state_shares": {"O": 0.56, "Si": 0.02, "Hf": 0.07, "Sn": 0.35, "Al": 0.01}, "threshold_shift_V": 0.398, "largest_force_left_eV_per_angstrom": 0.24, "dopants": {"Al": {"effective_coordination_number": 4.29, "oxygen_bond_angstrom": 1.796, "share_of_its_oxygens_on_Si": 0.44, "share_of_its_oxygens_on_Hf": 0.33}, "Sn": {"effective_coordination_number": 4.67, "oxygen_bond_angstrom": 2.004, "share_of_its_oxygens_on_Si": 0.22, "share_of_its_oxygens_on_Hf": 0.7}}, "Si_O_Si_bridges": 44, "oxygens_on_one_Si": 9, "O_O_bonds": 0}, "structure_from_the_learned_potentials": {"cell_angstrom": [10.5, 10.5, 29.0], "elements": "O O Si O Si O Si O O O O Si O Si O O Si O O O O O O Si O O O O Si O O O Si Si Si O O Si O O Si O Si O O Si Si O O Si O Si Si O Si Si O O O O O O O O O O O Si O O Si Si Hf O O Hf O Hf Hf O O O O O O Hf O Hf O O O O O Hf Hf O Hf Hf O O Hf Hf O O Hf Hf Hf O O Hf O Hf O O O O O O Hf Hf O O O Hf O Hf O O O O O O O O O O O O Hf O O O Hf Hf O Sn O Sn O O O Sn Al O O Al Sn O O O O Sn O O O O Sn", "tags": "11100011000100101010111111001111011110100100110001010000101110011011010122222211221222221121222212211121121121211122221212121121112111112112112111111111111111111111111", "positions_angstrom": [[7.424, 3.067, 10.622], [3.252, 5.658, 9.871], [0.116, 6.609, 11.038], [10.055, 2.446, 9.055], [4.059, 4.326, 6.105], [10.076, 6.903, 7.897], [3.011, 6.7, 11.075], [8.056, 3.615, 13.126], [9.13, 8.247, 6.018], [6.52, 6.773, 7.86], [8.006, 0.011, 5.951], [4.562, 9.232, 10.714], [5.602, 4.932, 6.04], [1.937, 6.441, 5.797], [1.258, 7.073, 9.785], [5.473, 0.71, 6.688], [5.559, 5.316, 11.707], [7.048, 4.171, 8.092], [4.226, 6.158, 12.065], [9.766, 10.467, 7.803], [9.015, 0.147, 10.179], [5.394, 8.222, 9.755], [4.16, 0.225, 10.129], [3.994, 1.649, 9.348], [5.445, 2.339, 9.084], [10.149, 8.189, 10.994], [3.003, 5.303, 5.259], [2.064, 6.485, 7.423], [9.726, 10.069, 13.581], [6.891, 6.128, 12.147], [1.258, 4.161, 9.107], [2.518, 6.901, 18.312], [3.913, 1.186, 6.532], [8.888, 9.177, 10.885], [6.401, 3.603, 9.455], [5.418, 9.549, 12.066], [1.596, 6.434, 11.966], [9.46, 9.825, 6.313], [5.704, 4.925, 10.113], [7.665, 1.368, 8.145], [1.809, 9.397, 6.055], [7.925, 8.138, 10.046], [6.841, 5.403, 7.037], [6.835, 9.361, 8.064], [8.619, 9.528, 12.47], [0.067, 3.689, 10.109], [6.793, 7.977, 8.919], [0.389, 10.054, 5.53], [3.007, 0.001, 5.822], [5.505, 0.314, 13.082], [3.948, 2.685, 5.813], [2.854, 4.327, 9.073], [1.074, 7.456, 8.258], [0.328, 6.162, 5.492], [9.141, 1.09, 8.82], [9.542, 6.713, 6.37], [4.084, 0.971, 13.33], [3.537, 4.511, 7.586], [3.238, 2.96, 9.94], [6.592, 1.396, 12.503], [9.945, 5.214, 10.426], [3.166, 1.264, 7.977], [1.465, 8.93, 7.618], [0.239, 3.116, 11.654], [3.236, 8.324, 11.011], [2.218, 7.992, 5.293], [10.188, 1.072, 13.166], [6.911, 2.935, 12.181], [8.254, 5.712, 6.257], [1.969, 2.615, 13.574], [6.946, 0.243, 7.194], [0.424, 2.519, 13.197], [9.838, 8.697, 23.303], [2.835, 2.2, 21.734], [8.084, 4.604, 23.73], [8.087, 0.789, 22.215], [9.833, 2.202, 21.732], [4.586, 0.789, 22.218], [6.48, 3.11, 19.602], [6.579, 10.188, 17.116], [2.835, 7.447, 21.718], [1.086, 9.841, 23.735], [8.187, 6.264, 20.137], [8.089, 9.846, 23.736], [9.837, 4.92, 21.915], [6.337, 8.698, 23.307], [6.335, 10.174, 21.926], [1.088, 6.035, 22.198], [8.614, 3.447, 19.639], [7.736, 1.055, 20.046], [4.583, 9.845, 23.741], [9.979, 2.068, 17.572], [9.842, 7.448, 21.715], [2.837, 3.453, 23.316], [6.336, 3.456, 23.311], [8.084, 2.16, 23.687], [3.234, 4.942, 18.861], [9.835, 3.454, 23.314], [9.838, 10.174, 21.919], [4.736, 0.815, 20.156], [2.977, 8.248, 19.687], [0.851, 6.62, 16.943], [4.588, 2.158, 23.691], [6.66, 4.862, 18.511], [6.379, 7.088, 19.438], [1.086, 0.788, 22.214], [9.699, 1.559, 19.406], [2.849, 10.33, 18.627], [1.086, 7.399, 23.674], [9.747, 5.131, 19.394], [1.087, 4.598, 23.731], [5.636, 1.426, 16.163], [4.476, 6.253, 20.031], [5.008, 8.728, 19.399], [6.336, 4.921, 21.91], [8.089, 7.405, 23.669], [6.332, 2.2, 21.731], [2.838, 4.918, 21.917], [9.711, 8.518, 19.744], [8.087, 6.038, 22.196], [2.258, 3.098, 18.326], [4.588, 4.602, 23.732], [4.402, 5.188, 17.251], [2.836, 8.696, 23.306], [1.088, 1.262, 20.149], [0.988, 7.249, 13.869], [1.082, 2.155, 23.688], [1.149, 8.714, 20.125], [10.293, 4.776, 17.524], [5.559, 3.825, 12.393], [6.338, 7.451, 21.717], [0.564, 9.151, 13.616], [1.931, 4.771, 16.351], [3.835, 0.358, 15.889], [8.112, 4.95, 15.426], [9.857, 6.404, 12.722], [4.59, 7.404, 23.669], [9.706, 10.184, 18.793], [6.303, 10.308, 19.166], [2.836, 10.172, 21.922], [10.298, 6.656, 15.284], [4.397, 3.491, 19.76], [4.587, 6.037, 22.196], [2.978, 1.748, 19.62], [7.577, 8.795, 19.66], [7.344, 9.155, 15.605], [1.36, 8.555, 16.422], [0.781, 3.16, 16.649], [6.678, 7.354, 17.442], [7.225, 2.308, 15.549], [2.652, 6.539, 14.674], [3.684, 4.931, 15.332], [8.414, 3.293, 14.824], [7.324, 7.425, 14.807], [1.606, 1.451, 15.847], [3.079, 1.678, 14.596], [2.165, 10.255, 16.774], [6.106, 10.392, 14.568], [10.004, 7.096, 18.395], [5.532, 5.402, 14.848], [1.124, 5.348, 20.057], [6.464, 5.581, 16.584], [10.198, 3.2, 14.63], [9.005, 10.043, 15.041], [4.141, 2.895, 15.431], [5.968, 1.887, 18.123], [8.117, 6.028, 13.659]]}, "structure_after_r2SCAN": {"cell_angstrom": [10.5, 10.5, 29.0], "elements": "O O Si O Si O Si O O O O Si O Si O O Si O O O O O O Si O O O O Si O O O Si Si Si O O Si O O Si O Si O O Si Si O O Si O Si Si O Si Si O O O O O O O O O O O Si O O Si Si Hf O O Hf O Hf Hf O O O O O O Hf O Hf O O O O O Hf Hf O Hf Hf O O Hf Hf O O Hf Hf Hf O O Hf O Hf O O O O O O Hf Hf O O O Hf O Hf O O O O O O O O O O O O Hf O O O Hf Hf O Sn O Sn O O O Sn Al O O Al Sn O O O O Sn O O O O Sn", "tags": "11100011000100101010111111001111011110100100110001010000101110011011010122222211221222221121222212211121121121211122221212121121112111112112112111111111111111111111111", "positions_angstrom": [[7.498, 3.009, 10.514], [3.299, 5.597, 9.896], [0.161, 6.625, 10.953], [10.055, 2.446, 9.055], [4.059, 4.326, 6.105], [10.076, 6.903, 7.897], [3.109, 6.616, 11.114], [8.162, 3.305, 13.015], [9.13, 8.247, 6.018], [6.52, 6.773, 7.86], [8.006, 0.011, 5.951], [4.549, 9.162, 10.624], [5.602, 4.932, 6.04], [1.937, 6.441, 5.797], [1.316, 7.02, 9.755], [5.473, 0.71, 6.688], [5.651, 5.194, 11.767], [7.048, 4.171, 8.092], [4.31, 6.051, 12.105], [9.766, 10.467, 7.803], [8.99, 0.145, 10.169], [5.328, 8.166, 9.632], [4.137, 0.177, 10.108], [3.987, 1.622, 9.351], [5.435, 2.318, 9.097], [10.195, 8.218, 10.799], [3.003, 5.303, 5.259], [2.064, 6.485, 7.423], [9.873, 10.024, 13.42], [7.019, 5.908, 12.238], [1.282, 4.151, 9.05], [2.285, 6.402, 18.025], [3.913, 1.186, 6.532], [8.902, 9.156, 10.822], [6.411, 3.58, 9.433], [5.506, 9.402, 11.916], [1.655, 6.411, 11.944], [9.46, 9.825, 6.313], [5.758, 4.888, 10.153], [7.665, 1.368, 8.145], [1.809, 9.397, 6.055], [7.861, 8.126, 10.097], [6.841, 5.403, 7.037], [6.835, 9.361, 8.064], [8.692, 9.442, 12.43], [0.082, 3.709, 10.045], [6.793, 7.977, 8.919], [0.389, 10.054, 5.53], [3.007, 0.001, 5.822], [5.539, 0.202, 12.861], [3.948, 2.685, 5.813], [2.875, 4.297, 9.067], [1.074, 7.456, 8.258], [0.328, 6.162, 5.492], [9.141, 1.09, 8.82], [9.542, 6.713, 6.37], [4.093, 0.814, 13.107], [3.537, 4.511, 7.586], [3.225, 2.925, 9.95], [6.626, 1.237, 12.264], [9.964, 5.218, 10.364], [3.166, 1.264, 7.977], [1.465, 8.93, 7.618], [0.317, 3.16, 11.598], [3.276, 8.242, 11.045], [2.218, 7.992, 5.293], [10.336, 0.973, 12.887], [6.985, 2.786, 12.049], [8.254, 5.712, 6.257], [1.985, 2.563, 13.564], [6.946, 0.243, 7.194], [0.448, 2.458, 13.071], [9.637, 8.125, 23.004], [2.633, 1.628, 21.436], [7.882, 4.032, 23.431], [7.886, 0.218, 21.916], [9.631, 1.63, 21.433], [4.384, 0.218, 21.919], [6.284, 2.56, 19.378], [6.52, 9.78, 16.858], [2.633, 6.876, 21.419], [0.885, 9.27, 23.436], [8.013, 5.721, 19.841], [7.888, 9.274, 23.437], [9.635, 4.348, 21.616], [6.136, 8.127, 23.008], [6.134, 9.602, 21.627], [0.886, 5.463, 21.899], [8.448, 2.874, 19.328], [7.546, 0.491, 19.762], [4.382, 9.273, 23.442], [9.836, 1.52, 17.298], [9.64, 6.876, 21.416], [2.635, 2.881, 23.017], [6.134, 2.884, 23.012], [7.883, 1.588, 23.388], [3.014, 4.39, 18.619], [9.633, 2.882, 23.015], [9.636, 9.602, 21.62], [4.523, 0.237, 19.869], [2.765, 7.736, 19.392], [0.704, 6.041, 16.658], [4.386, 1.586, 23.392], [6.46, 4.275, 18.31], [6.166, 6.538, 19.181], [0.885, 0.217, 21.915], [9.514, 0.965, 19.101], [2.637, 9.759, 18.26], [0.885, 6.827, 23.375], [9.534, 4.574, 19.074], [0.885, 4.026, 23.432], [5.527, 1.104, 15.948], [4.253, 5.696, 19.752], [4.802, 8.191, 19.117], [6.135, 4.349, 21.611], [7.888, 6.834, 23.37], [6.13, 1.629, 21.432], [2.637, 4.346, 21.618], [9.5, 7.951, 19.439], [7.886, 5.467, 21.897], [2.075, 2.523, 18.043], [4.386, 4.03, 23.433], [4.206, 4.676, 17.049], [2.634, 8.124, 23.007], [0.898, 0.684, 19.846], [0.982, 7.164, 13.814], [0.88, 1.583, 23.389], [0.937, 8.184, 19.852], [10.097, 4.246, 17.202], [5.63, 3.649, 12.335], [6.137, 6.879, 21.418], [0.7, 9.104, 13.495], [1.794, 4.259, 16.21], [3.755, -0.092, 15.558], [7.947, 4.712, 15.291], [9.896, 6.494, 12.553], [4.388, 6.833, 23.37], [9.489, 9.602, 18.453], [6.117, 9.745, 18.879], [2.635, 9.601, 21.623], [10.076, 6.31, 14.983], [4.17, 2.934, 19.508], [4.385, 5.465, 21.898], [2.789, 1.176, 19.324], [7.381, 8.253, 19.414], [7.509, 9.128, 15.283], [1.238, 8.039, 15.963], [0.657, 2.619, 16.423], [6.448, 6.768, 17.267], [7.097, 2.155, 15.51], [2.421, 6.098, 14.665], [3.504, 4.478, 15.114], [8.33, 3.069, 14.726], [7.328, 7.38, 14.618], [1.5, 0.965, 15.529], [3.021, 1.335, 14.391], [2.082, 9.733, 16.362], [6.161, 10.293, 14.34], [9.848, 6.554, 18.086], [5.31, 5.085, 14.67], [0.93, 4.766, 19.732], [6.226, 5.031, 16.414], [10.141, 2.944, 14.544], [9.164, 10.08, 14.897], [4.059, 2.485, 15.326], [5.733, 1.367, 17.918], [8.326, 5.972, 13.701]]}, "run_times": ["melt and quench of 2 cells with the learned potential PET-MAD, 64 runs (167 atoms): 3,048 to 6,376 s each on 4 vCPUs (AMD EPYC, Intel Xeon).", "r²SCAN relaxation, 128 runs (167 atoms): 121 to 1,069 s each on 16 vCPUs (AMD EPYC, Intel Xeon).", "HSE06 single point, 2 runs (167 atoms): 649 to 962 s each on 16 vCPUs (Intel Xeon)."]}